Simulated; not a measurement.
{"formula": "Y3Ag3SnSe8", "space_group": "R-3m", "property": "optical response and colour of a metal", "method": {"name": "r²SCAN+rVV10", "program": "dft", "known_error": "In our tests on 21 metals, its reflectance near 633 nm missed the measured one by 4 percentage points in the median, but by 19 to 28 in copper, TiN and AuAl₂, and in an earlier test by 38 in VN."}, "notes": ["The spectrum is that of independent particles, without local fields or spin–orbit coupling. The free electrons' damping isn't calculated, but taken as 0.1 eV. The transitions between bands are smeared by 0.1 eV, and their lifetimes, which would smooth peaks and dips, are left out.", "A reflectance is a flat surface's at normal incidence, and the colour is that of its mirror reflection in daylight. They and ε are means over polarisations. The film is free-standing and has that mean ε, and the sunlight is AM1.5G. The sphere is far smaller than the wavelength, and a value for a range is a mean over photon energy. The dip is the lowest clear local minimum from 390 to 750 nm, and its place is only rough.", "r²SCAN+rVV10 puts the filled d bands of Ag too high, so any transitions from them begin too low, in a true metal by some tenths of an eV.", "The remaining notes are on the crystal's structure and ground state.", "r²SCAN+rVV10 puts Cu's and Ag's filled d levels too high, so such a compound's gap is typically 0.6 to 1.1 eV too narrow, and can close."], "caution": "Some of these results are doubtful; see the notes after them.", "values": {"unscreened_plasma_energy_of_free_electrons_eV": null, "polarisation_of_plasmon_and_onset": "none, as they are those of the mean ε", "lowest_plasmon_eV": null, "interband_onset_eV": 0.89, "reflectance_percent": {"450 nm": 32, "550 nm": 30, "633 nm": 27, "650 nm": 26}, "permittivity_at_633_nm": {"ε1": 9.8, "ε2": 0.73}, "dip_in_reflectance": {"wavelength_nm": 390, "reflectance_percent": 28}, "interband_ε2": {"0.5 eV": 0.45, "0.75 eV": 0.73, "1 eV": 1.1, "1.25 eV": 0.93, "1.5 eV": 0.94, "2 eV": 0.73, "3 eV": 5.9, "5 eV": 13}, "colour_CIELAB": {"L*": 61, "a*": -3, "b*": -4, "C*": 5}, "sunlight_absorbed_by_an_opaque_piece_percent": 73, "daylight_through_a_10_nm_film_percent": 67, "width_of_hyperbolic_range_eV": 0.0, "absorption_of_a_small_sphere_in_water_um2_per_um3": {"400 to 700 nm": 4.2, "700 to 1350 nm": 0.88}, "mean_interband_ε2_from_800_to_2500_nm": 0.89}, "structure": {"cell": {"a": 8.157, "c": 19.502}, "sites": [["Ag", "9d", 0.5, 0, 0.5], ["Y", "9e", 0.5, 0, 0], ["Sn", "3a", 0, 0, 0], ["Se", "6c", 0, 0, 0.2526], ["Se", "18h", 0.1586, 0.8414, 0.0807]], "relaxed_in": "r²SCAN+rVV10", "starting_structure": "a calculated one from the Alexandria database"}, "ground_state": {"method": "r²SCAN+rVV10", "program": "dft", "energy_above_hull_meV_per_atom": 52, "magnetic_order": "none"}, "notes_on_the_results": {"notes": ["In this method it is a semimetal, whose few free carriers depend on how the Fermi level is smeared. Their plasma energy comes out about 0.4 eV (0.4 across c and 0.3 along c), which is too rough to count as a value, and the plasmon gets none either.", "Up to 8 eV, the mean ε₂ of the transitions between bands has local peaks of 1.1 at 1.0 eV, 6.1 at 2.9 eV and 14 at 5.1 eV. It first reaches 1 at 0.89 eV.", "At 633 nm, depending on the polarisation, it reflects 27% across c and 25% along c, a contrast of 2 points.", "Between 0.5 and 5 eV, a small sphere of it in water absorbs with its most prominent peak at 3.04 eV, where its cross-section for each volume is 11 μm² per μm³ and ε is 7.6 + 5.8i for the polarisation that absorbs most. By 5 eV that cross-section has risen further, to 26. The sphere's plasmon needs ε₁ near −3.5 and a small ε₂.", "From 5.84 eV to 6.02 eV, ε₁ is negative for one polarisation and positive for another. But to count as hyperbolic it has to be larger in size than ε₂ in both, and no such range is 0.05 eV wide. Within that stretch it comes nearest at 5.96 eV, where ε is −1.3 + 11i across c and 0.27 + 11i along c."]}, "run_times": {"this_property": ["r²SCAN+rVV10 single point with independent-particle optics (15 atoms, 243 k-points, 236 bands, k·p interpolation between the k-points): 46 s on 16 vCPUs (AMD EPYC)."]}}